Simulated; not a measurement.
{"formula": "Co2(TeO3)F2", "space_group": "Pnma", "property": "surface energy and band edges", "of": {"face": "(0 0 1)", "termination": "Te, with 2 O (out of O2F2) at 0.52 Å, 2 F (out of O2F2) at 1.36 Å, O at 1.53 Å and 2 Co at 2.24 Å beneath it as cut"}, "method": {"name": "r²SCAN+U (U = 2.3 eV on Co) on a slab, with HSE06 for the band edges that are marked so", "program": "dft", "known_error": "Magnets with a gap are untested, and on ten faces of other crystals ionisation energies were on average 0.8 eV too low in r²SCAN and 0.4 eV off in HSE06, and up to 1.7 and 1.1 too low. No slab in those tests had a U."}, "notes": ["The slab was started in the crystal's magnetic order, and no other was tried at the face.", "The moments are sizes, for each element's outermost atoms, however deep those lie. Each is within a sphere whose radius is about 0.4 of its atom's shortest bond, so a change in that bond at the face changes the value by that alone.", "The cut isn't flat, but goes round some atoms.", "The cut breaks 5.3 Co–F (2.16 Å) and 5.3 Co–O (2.08 Å) bonds per nm², for the two new faces together.", "The slab is bare and stoichiometric. A learned potential (PET-OMat) chose its cut and starting positions, from which r²SCAN+U relaxed it, with its middle held. A reconstruction may have been missed.", "The values leave out spin–orbit coupling.", "The remaining notes are on the crystal's structure and ground state.", "In our tests on oxides, the gap in r²SCAN with a U missed measured ones by 0.5 eV on average, and was about as often too wide as too narrow.", "r²SCAN+U can choose the wrong magnetic order, or give one to a crystal that really has none."], "caution": "Some of these results are doubtful; see the notes after them.", "values": {"surface_energy_J_per_m2": 0.56, "ionisation_energy_eV": 6.12, "electron_affinity_eV": 2.61, "ionisation_energy_hse06_eV": 6.62, "electron_affinity_hse06_eV": 2.22, "gap_at_face_eV": 3.51, "tensile_surface_stress_averaged_over_directions_N_per_m": 0.7, "outer_atoms_move_out_from_slab_middle_A": {"Te": -0.23}, "moment_within_spheres_of_topmost_atoms_μB": {"Co": 2.55}, "their_moment_within_spheres_in_the_crystal_μB": {"Co": 2.62}}, "structure": {"cell": {"a": 7.444, "b": 10.227, "c": 5.291}, "sites": [["Co", "8d", 0.0866, 0.0666, 0.2422], ["Te", "4c", 0.3013, 0.25, 0.6817], ["O", "4c", 0.1467, 0.25, 0.3935], ["O", "8d", 0.0407, 0.6166, 0.0842], ["F", "8d", 0.1619, 0.5419, 0.5752]], "relaxed_in": "r²SCAN+U (U = 2.3 eV on Co)", "starting_structure": "a measured one from the Crystallography Open Database", "slab": {"atoms": 96, "thickness_A": 15.9, "surface_cell": {"a": 7.44, "b": 10.23, "gamma": 90.0}}}, "ground_state": {"method": "r²SCAN+U", "program": "dft", "energy_above_hull_meV_per_atom": 0, "magnetic_order": "antiferromagnetic"}, "notes_on_the_results": {"notes": ["In HSE06 the crystal and the slab may have their open shells in different states, so its band edges are less sure.", "In the slab's middle, the orbitals that have a U started from the crystal's own filling. Near its faces they went on from a thinner slab's, which had started from that too. The free atoms were slightly shaken. Some or all of the outer Co ions ended in another filling than the crystal's. The outer ions' other fillings weren't searched, and one may lie lower."]}, "run_times": {"this_property": ["The learned potential PET-OMat, first guess at the structure, which DFT may not use (32 atoms): 9 s on 4 vCPUs (Intel Xeon).", "The learned potential PET-OMat, screening and relaxations of candidate slabs, 4 runs: from 77 s (at most 96 atoms, 1 face) to 8.8 min (at most 96 atoms, 10 faces) on 16 vCPUs (AMD EPYC), summing to 19 min.", "r²SCAN+U relaxation in a fixed cell, 11 runs (spin-polarised): from 59 s (32 atoms, 30 k-points, 5 steps) to 14 min (160 atoms, 6 k-points, cell with vacuum, 6 steps) on 16 vCPUs (AMD EPYC), summing to 55 min.", "r²SCAN+U single point, 15 runs (spin-polarised): from 17 s (32 atoms, 6 k-points, cell with vacuum) to 8.6 min (160 atoms, 6 k-points, cell with vacuum) on 16 vCPUs, summing to 21 min.", "r²SCAN+U single point with band energies, 5 runs (spin-polarised): from 12 s (32 atoms, 18 k-points, bands at 1 k-point) to 15 min (160 atoms, 6 k-points, bands at 17 k-points, cell with vacuum) on 16 vCPUs (AMD EPYC), summing to 28 min.", "r²SCAN+U single point with band energies (32 atoms, 16 k-points, bands at 1 k-point, spin-polarised): 44 s on 4 vCPUs (AMD EPYC).", "HSE06 single point with band energies (32 atoms, 18 k-points, bands at 1 k-point, spin-polarised): 1.7 min on 16 vCPUs (AMD EPYC).", "HSE06 single point, out of memory (96 atoms, 4 k-points, spin-polarised, cell with vacuum): 54 s on 16 vCPUs (AMD EPYC).", "HSE06 single point, 2 runs (32 atoms, 6 k-points, spin-polarised, cell with vacuum): 31 to 34 min each on 16 vCPUs (AMD EPYC).", "HSE06 single point (64 atoms, 4 k-points, spin-polarised, cell with vacuum): 2.7 h on 32 vCPUs (AMD EPYC).", "Together these used 136 vCPU-hours.", "These runs were for 4 cuts of its faces together."]}}